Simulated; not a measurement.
{"formula": "AgNiCo3O8", "space_group": "C2/m", "property": "Bader charges", "method": {"name": "r²SCAN+U (U = 2.4 eV on Ni and 2.3 eV on Co), with Bader's analysis of the density", "program": "our DFT code", "known_error": "In our tests on over 100 crystals, our DFT code's and VASP's mean charges of an element differed by 0.01 e in the median, and by about 0.3 e at most, in perchlorates, where our DFT code's match a calculation with all the electrons."}, "notes": ["Sites are numbered by element in the order of the structure's list, and are given only where an element's atoms differ by 0.05 e or more.", "A Bader charge is not an oxidation state: in a salt it's usually smaller, and in an alloy it also counts how the atoms share the space.", "Our own script averages the atoms' charges, and gives any maximum of the density on a bond between two like atoms of a non-metal or metalloid to those atoms.", "The remaining notes are on the crystal's structure and ground state.", "In our tests on oxides, the gap in r²SCAN with a U missed measured ones by 0.5 eV on average, and was about as often too wide as too narrow.", "r²SCAN+U can choose the wrong magnetic order, or give one to a crystal that really has none.", "With a U, an order of the d orbitals can distort a crystal far more than it really does."], "values": {"mean_charges_e": {"Ag": 1.04, "Ni": 1.46, "Co": 1.61, "O": -0.92}, "charges_of_unlike_sites_e": {"Co1": 1.49, "Co2": 1.67}, "mean_basin_volumes_Å3": {"Ag": 18.3, "Ni": 7.5, "Co": 6.8, "O": 12.5}}, "structure": {"cell": {"a": 9.817, "b": 5.621, "c": 5.834, "beta": 112.4}, "sites": [["Ag", "2a", 0, 0, 0], ["Ni", "2d", 0, 0.5, 0.5], ["Co", "2c", 0, 0, 0.5], ["Co", "4f", 0.25, 0.25, 0.5], ["O", "4i", 0.207, 0, 0.6735], ["O", "4i", 0.2951, 0, 0.3291], ["O", "8j", 0.0451, 0.2398, 0.3141]], "relaxed_in": "r²SCAN+U (U = 2.4 eV on Ni and 2.3 eV on Co)", "starting_structure": "a calculated one, made by putting other elements into a structure from the Materials Project or the Crystallography Open Database and relaxing it with the learned potential PET-OMat"}, "ground_state": {"method": "r²SCAN+U", "program": "our DFT code", "energy_above_hull_meV_per_atom": 108, "magnetic_order": "antiferromagnetic"}, "notes_on_the_results": {"notes": ["The remaining notes are on the crystal's structure and ground state.", "The crystal's relaxation began in space group R-3m with 13 atoms in the primitive cell, and didn't keep that symmetry."]}, "run_times": {"this_property": ["Our DFT code, r²SCAN+U single point with Bader charges (26 atoms, 288 k-points, spin-polarised): 3.9 min on 16 vCPUs (AMD EPYC)."]}}